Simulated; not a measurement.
{"formula": "AgFeP2O7", "space_group": "P2_1/c", "property": "magnetocrystalline anisotropy and orbital moments", "method": {"name": "r²SCAN with spin–orbit coupling, in the projected form, by second variation, without the spins' canting", "program": "dft", "known_error": "On insulators with first-row d³ or high-spin d⁵ ions in our tests, it missed the measured anisotropy by up to 0.35 meV per magnetic atom. On eight of those in the DFT code, second variation missed by up to 0.13 meV, which was half of that crystal's measured value, and gave the wrong sign for one with a tiny anisotropy. r²SCAN has no unique form for spins that can tilt. On 60 random magnets with small cells, in the DFT code but with older PAW data and coarser k-meshes, the spin–orbit part in its multicollinear form, which we trust less, differed from the projected form's by a median of 21%, and had the other sign for 6."}, "notes": ["The anisotropy is for 0 K, and includes the dipolar energy. We haven't tested the orbital moments against measurements.", "An element's sites are numbered as they come in the structure.", "The remaining notes are on the crystal's structure and ground state.", "In our tests on oxides, the gap in r²SCAN with a U missed measured ones by 0.5 eV on average, and was about as often too wide as too narrow.", "r²SCAN+U can choose the wrong magnetic order, or give one to a crystal that really has none."], "caution": "Some of these results are doubtful; see the notes after them.", "values": {"anisotropy_constant_MJ_per_m3": 0.052, "anisotropy_energy_meV_per_magnetic_atom": 0.043, "easy_axis": "[1 0 0.37]", "hard_axis": "b", "direction_is_clear_of_the_known_error": false, "orbital_moments_μB": {"spins along [1 0 0.37]": {"Fe": 0.015}, "spins along [−0.18 0 1]": {"Fe": 0.014}}}, "structure": {"cell": {"a": 7.362, "b": 8.016, "c": 9.606, "beta": 111.85}, "sites": [["Ag", "4e", 0.2009, 0.0259, 0.1841], ["Fe", "4e", 0.2405, 0.008, 0.7478], ["P", "4e", 0.1754, 0.7079, 0.9521], ["P", "4e", 0.4235, 0.2465, 0.0428], ["O", "4e", 0.0366, 0.5843, 0.8456], ["O", "4e", 0.141, 0.6114, 0.3962], ["O", "4e", 0.1879, 0.6973, 0.113], ["O", "4e", 0.311, 0.2094, 0.8785], ["O", "4e", 0.3133, 0.1336, 0.6028], ["O", "4e", 0.3821, 0.6536, 0.9446], ["O", "4e", 0.4887, 0.0892, 0.1393]], "relaxed_in": "r²SCAN+U (U = 2.5 eV on Fe)", "starting_structure": "a measured one from the Crystallography Open Database"}, "ground_state": {"method": "r²SCAN+U", "program": "dft", "energy_above_hull_meV_per_atom": 0, "magnetic_order": "antiferromagnetic"}, "notes_on_the_results": {"notes": ["In the calculated order, spins are parallel out to 4.93 Å, and opposed in all of the Fe–Fe pairs at 5.36 Å and in all at 5.53 Å. The real crystal's pattern can be another.", "Spin–orbit coupling is added to the collinear state by second variation. In r²SCAN the spin moments within atomic spheres are Fe ±3.96, O1 ±0.07, O2 ±0.05, O3 ±0.07, O4 ±0.07, O5 ±0.08, O7 ±0.07 μB. This calculation leaves out the U, so its moments and gap differ from the ground state's. Without spin–orbit coupling, and on a rough k-mesh, the gap is about 1.7 eV.", "The easiest direction comes out as [1 0 0.37]. Spins along [−0.18 0 1] cost 0.043 meV per magnetic atom more, and along b, the hardest, 0.083. The barrier between the first two is K = 0.052 MJ/m³. K is less than semilocal functionals usually miss by in an insulator, so which direction is easier isn't settled.", "In meV per magnetic atom, the energy along [−0.18 0 1] less that along [1 0 0.37] is made of +0.0388 from spin–orbit coupling in second variation and +0.0042 from the dipolar fields between the atoms (without a sample's shape). Half the change in each element's spin–orbit energy is Ag +0.0291, Fe +0.0146, P −0.0021, O −0.0033. That splits what two elements cause together equally between them, and would add up to the first part if second order were exact.", "Orbital moments are means over a site's atoms, projected on orthogonalised (Löwdin) atomic orbitals, in second variation, and positive where parallel to the atom's spin.", "The dipolar part is summed over the spin density of the run without spin–orbit coupling. It leaves out each atom's field on itself, taking an atom to be all the points that lie nearest to it. With touching spheres as the atoms, it would be +0.0051 meV per magnetic atom, in place of +0.0042.", "In its projected form, r²SCAN sees the spin density only along the direction that is being tested, so a tilt of the spins away from that direction has no exchange field. Symmetry lets the spins cant when they lie along some of these directions. The projected form leaves out the energy of that canting, which can exceed the whole anisotropy, and reverse its sign. Second variation in the multicollinear form, which includes canting but can also give an ion a false anisotropy, above all one of spin ½, would make the whole energy along [−0.18 0 1] less that along [1 0 0.37] +0.017 meV per magnetic atom, in place of +0.043.", "The finest k-mesh has 216 points, with a smearing of 0.05 eV. The directions are compared by their free energies at that smearing. The PAW data and the cutoff, of 594 eV, are the defaults of the DFT code."]}, "run_times": {"this_property": ["r²SCAN single point (44 atoms, 3×3×3 k-mesh, spin-polarised): 47 s on 8 vCPUs (Intel Xeon).", "NumPy and SciPy, dipolar sum over the spin density: 53 s on 8 vCPUs (Intel Xeon).", "r²SCAN single point with force-theorem magnetic anisotropy, continued from the converged state, 2 runs (44 atoms, 3×3×3 k-mesh, 6×6×6 k-mesh for the non-self-consistent bands, spin-polarised): 7.4 to 9.5 min each on 8 vCPUs (Intel Xeon).", "Together these used 2.5 vCPU-hours."]}}